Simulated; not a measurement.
{"fragment": "Mo(OH)", "formula": "MoHO", "face": "Mo(110)", "about": "Part of a network of reactions for the thermal atomic layer deposition of Mo on itself. The slab was cut from the crystal at rev-vdW-DF2's lattice (a = 3.149 Å), and is 6.7 Å thick, with its lowest 50% of atoms held. In rev-vdW-DF2's tests of this slab with Cl, CO and an adatom, a finer k-mesh than the energies' moved an energy of adsorption by up to 0.03 eV (1.5%), a wider cell (where the site was the same) by 0.02 eV (0.8%), and more held layers by 0.02 eV (0.9%), where the percentages are of those energies' mean size. ", "method": "Plane-wave PAW DFT. rev-vdW-DF2 made the structures and vibrations, from starts that learned potentials proposed, and r²SCAN+rVV10, optB88-vdW and RPBE are single points on those structures. optB88-vdW is close kin to rev-vdW-DF2, so their agreement shows little, and RPBE has no dispersion, so it binds large fragments too weakly. A star marks what is adsorbed. Each fragment is alone in its cell on a clean face, where a film that grows is crowded and rough. Energies are electronic, with no zero-point energy unless they say so. The slab is Mo64, with its lowest 32 atoms held, in a cell of 1.12 nm² by 25 Å, with a dipole correction. Its k-mesh is 2×2 shifted for structures and 3×3 for energies, which are extrapolated from a Gaussian smearing of 0.2 eV. Each energy had a search for lower electronic states. rev-vdW-DF2's also tested for a magnet, and the other methods have spin only where it found one. Free molecules and solids were relaxed in rev-vdW-DF2 too, in cells and meshes of their own, and each method has one cutoff for them and the slab. Atoms count as bonded within 1.22 times the sum of their covalent radii plus 0.1 Å, and hollows of different stacking aren't told apart. Wavenumbers are with the slab held still, so by the reduced mass the stretch of a bond to one of its atoms is too low, by up to about half where that atom is much the lighter.", "search": "The learned potential PET-MAD relaxed 40 starts, which were made by docking it at random sites. It then tried 16 changes to the lowest. Another learned potential relaxed 48 more starts. DFT relaxed 5 of the proposed structures.", "known_errors": ["Against 9 binding energies of H, O and small molecules on Ru, Rh and Ir, derived from measurements, the mean absolute error was 0.33 eV (29% of the mean size) in rev-vdW-DF2, 0.49 (43%) in r²SCAN+rVV10, 0.33 (29%) in optB88-vdW and 0.29 (25%) in RPBE. In rev-vdW-DF2, all of them were too strong. RPBE's error is mostly that of NH₃ and two alkanes, which it binds too weakly or not at all. In rev-vdW-DF2, 7 differences between them of over 0.2 eV (0.61 on average) were 25% off, and 100% had the right sign. So rev-vdW-DF2 missed our pass mark (0.2 eV and 25%, with differences under 50% off and 85% right in sign). Trends between faces are barely tested. No measured case had a halogen, a precursor or a large ligand, or was on Mo or a compound.", "In all 26 whole reactions that were checked against tabulated enthalpies (of metal halides, carbonyls and RuO₄), all four methods put the way from the gaseous precursor to the film too far uphill, by a mean 1.6 to 1.9 eV a molecule (47% to 57% of the mean size). Their spread doesn't show this error, and how it's shared among the steps is unknown.", "A random 75 early fragments were searched again, about three times as hard and from another seed. In rev-vdW-DF2 that found a state over 0.1 eV lower (3% of a mean formation energy) in 6 of them, by at most 0.8 eV. The larger ones among them had had about 50 to 65 starts on PET-MAD, where later ones have 112."], "first_starts_that_became_something_else_on_PET-MAD": {"Mo* + OH*": 6}, "formation_energy_eV": {"reaction": "Mo(solid) + H2O(g) → Mo(OH)* + 0.5 H2(g)", "rev-vdW-DF2": 0.07, "r²SCAN+rVV10": 0.06, "optB88-vdW": -0.07, "RPBE": 0.36, "range": "0.43 eV, 307% of their mean size (0.14 eV without RPBE)", "signs": "differ"}, "in_rev-vdW-DF2": {"bonded": "Mo to 4 Mo; O to 1 Mo", "bonds_to_the_slab_Å": {"Mo1–Mo(s)": [2.4, 2.41, 2.63, 3.12], "O2–Mo(s)": [2.18]}, "own_bonds_Å": {"Mo1–O2": 2.08, "O2–H3": 0.97}, "bader_charge_e": -0.3, "bader_charges_e": {"Mo1": 0.29, "O2": -1.15, "H3": 0.55}, "work_function_eV": {"clean": 4.84, "with_it": 4.46}, "d_band_centre_of_the_bonded_atoms_when_clean_eV": -0.21, "largest_move_of_a_slab_atom_Å": 0.2, "wavenumbers_cm-1": "89 114 149 218 274 438 498 656 3630", "poses_and_their_eV_above_it_on_the_structures_mesh": [["Mo to 4 Mo", -0.01], ["Mo to 4 Mo; O to 1 Mo", 0.0], ["Mo to 3 Mo; O to 2 Mo", 0.13], ["Mo to 4 Mo; O to 1 Mo", 0.26]], "structure_Å": "Mo1 0.00 0.00 1.83; O2 -1.63 1.17 2.36; H3 -2.42 0.78 2.78; Mo(s) -1.67 1.17 0.18; Mo(s) -0.68 -1.45 0.04; Mo(s) 1.13 1.11 0.04; Mo(s) 2.08 -1.48 0.05"}, "run_times": ["a search for a fragment's poses with the learned potential PET-MAD (67 atoms): 101 s on 16 vCPUs (AMD EPYC).", "relaxations with a learned potential, and not DFT (67 atoms): 5 s on one shared H100.", "rev-vdW-DF2 relaxation of a slab, 6 runs (64 to 67 atoms): 29 to 185 s each on 16 vCPUs (AMD EPYC).", "rev-vdW-DF2 single point on a slab, with a search for lower electronic states, 4 runs (64 to 67 atoms): 20 to 281 s each on 16 vCPUs (AMD EPYC).", "r²SCAN+rVV10 single point on a slab, with a search for lower electronic states, 2 runs (64 to 67 atoms): 116 to 166 s each on 16 vCPUs (AMD EPYC).", "optB88-vdW single point on a slab, with a search for lower electronic states, 2 runs (64 to 67 atoms): 41 s each on 16 vCPUs (AMD EPYC).", "RPBE single point on a slab, with a search for lower electronic states, 2 runs (64 to 67 atoms): 39 to 45 s each on 16 vCPUs (AMD EPYC).", "rev-vdW-DF2 force constants of an adsorbate by finite differences in the DFT code (67 atoms): 214 s on 16 vCPUs (AMD EPYC)."]}